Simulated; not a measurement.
{"formula": "ZrNi4Ga2Al", "space_group": "R-3m", "property": "optical response and colour of a metal", "method": {"name": "r²SCAN", "program": "dft", "known_error": "In our tests on 21 metals, its reflectance near 633 nm missed the measured one by 4 percentage points in the median, but by 19 to 28 in copper, TiN and AuAl₂, and in an earlier test by 38 in VN."}, "notes": ["The spectrum is that of independent particles, without local fields or spin–orbit coupling. The free electrons' damping isn't calculated, but taken as 0.1 eV. The transitions between bands are smeared by 0.1 eV, and their lifetimes, which would smooth peaks and dips, are left out.", "A reflectance is a flat surface's at normal incidence, and the colour is that of its mirror reflection in daylight. They and ε are means over polarisations. The film is free-standing and has that mean ε, and the sunlight is AM1.5G. The sphere is far smaller than the wavelength, and a value for a range is a mean over photon energy. The dip is the lowest clear local minimum from 390 to 750 nm, and its place is only rough.", "The lowest plasmon is taken as the first energy at which ε₁ rises through zero with an ε₂ under 2, or under 5 if that zero is sharp. The strongest peak of energy loss can lie far higher. Over 8 eV ε₁ often grazes zero, so the plasmon can be many eV wide, and another zero could have counted. Its energy hasn't been tested against measurement."], "values": {"unscreened_plasma_energy_of_free_electrons_eV": 5.03, "least_unscreened_plasma_energy_over_polarisations_eV": 4.61, "polarisation_of_plasmon_and_onset": "across c", "lowest_plasmon_eV": 16.75, "interband_onset_eV": null, "reflectance_percent": {"450 nm": 43, "550 nm": 54, "633 nm": 52, "650 nm": 52}, "permittivity_at_633_nm": {"ε1": -2.3, "ε2": 15}, "dip_in_reflectance": {"wavelength_nm": 420, "reflectance_percent": 37}, "interband_ε2": {"0.5 eV": 112, "0.75 eV": 42, "1 eV": 29, "1.25 eV": 17, "1.5 eV": 13, "2 eV": 15, "3 eV": 9.0, "5 eV": 8.5}, "plasmonic_quality_−ε1/ε2_at_633_nm": 0.16, "colour_CIELAB": {"L*": 78, "a*": -4, "b*": 10, "C*": 11}, "sunlight_absorbed_by_an_opaque_piece_percent": 37, "daylight_through_a_10_nm_film_percent": 31, "width_of_hyperbolic_range_eV": 0.0, "absorption_of_a_small_sphere_in_water_um2_per_um3": {"400 to 700 nm": 22, "700 to 1350 nm": 6.3}, "mean_interband_ε2_from_800_to_2500_nm": 35}, "structure": {"cell": {"a": 4.026, "c": 22.541}, "sites": [["Zr", "3a", 0, 0, 0], ["Ni", "6c", 0, 0, 0.1301], ["Ni", "6c", 0, 0, 0.3968], ["Ga", "6c", 0, 0, 0.2467], ["Al", "3b", 0, 0, 0.5]], "relaxed_in": "r²SCAN", "starting_structure": "a calculated one from the Alexandria database"}, "ground_state": {"method": "r²SCAN", "program": "dft", "energy_above_hull_meV_per_atom": 76, "magnetic_order": "none"}, "notes_on_the_results": {"notes": ["The free electrons' plasma energy is 5.03 eV (5.2 across c and 4.6 along c). The plasmon is given for light polarised across c, where the crystal conducts best. That polarisation's ε₁ first rises through zero at 2.81 eV, but with an ε₂ of 9.1 that is too damped to count as a plasmon. The lowest zero that is sharp, or has little loss, is the plasmon at 16.75 eV.", "Up to 8 eV, the mean ε₂ of the transitions between bands has a local peak of 12 at 3.5 eV. For light polarised across c, the ε₂ of the transitions between bands is already over 1 at 0.3 eV, the lowest energy that is looked at, so no onset is given. A clear window, in which it stays under 1 just above the plasmon, is looked for only where the plasmon lies under 5 eV.", "At 633 nm, depending on the polarisation, it reflects 50% across c and 57% along c, a contrast of 7 points.", "Between 0.5 and 5 eV, a small sphere of it in water absorbs with its most prominent peak at 2.84 eV, where its cross-section for each volume is 30 μm² per μm³ and ε is −1.1 + 8.6i for the polarisation that absorbs most. By 5 eV that cross-section has risen further, to 54. The sphere's plasmon needs ε₁ near −3.5 and a small ε₂.", "From 3.54 eV to 4.36 eV, ε₁ is negative for one polarisation and positive for another, and that is the widest of several such stretches. But to count as hyperbolic it has to be larger in size than ε₂ in both, and no such range is 0.05 eV wide. Within that stretch it comes nearest at 4.04 eV, where ε is −1.4 + 9.5i across c and 2.7 + 8.9i along c."]}, "run_times": {"this_property": ["r²SCAN single point with independent-particle optics (8 atoms, 578 k-points, 289-point k-mesh for the optics, 117 bands, k·p interpolation between the k-points): 72 s on 4 vCPUs (AMD EPYC)."]}}